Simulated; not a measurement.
{"series": "Core levels of α-Al₂O₃(0001)", "what_changes": "how the surface is ended", "about": "These values are gathered from the members' own records, and the series may have further members that aren't given here. A pair of members is compared in the methods that have both. The methods disagree on it if two put it in opposite orders, each by more than any stated margin, and it's otherwise too close to tell if one is within that margin. Signs are counted likewise. A percentage is null where the mean size is within the margin. Agreement between methods doesn't show that they're right.", "quantities": [{"quantity": "shift from the substrate's own line, of a top atom of the substrate's cation, metal or semiconductor, in eV", "methods_and_checks": ["Plane-wave PAW DFT in VASP 6.6.1, as the difference of total energies with and without a core hole, corrected on a surface for the hole's periodic images. Each functional takes the same structure, which r²SCAN+rVV10 in our DFT code relaxed, mostly from a learned potential's proposal. Each element's binding energies are tied to one measured line, so the functionals' agreement on their size shows little, and it's their changes between members that test them. The runs have a frozen core, and on our test molecules r²SCAN's 2p shifts of Al, Si, P and S were on average 6 to 7% larger than all-electron PySCF's, by up to 0.6 eV, and some metals' were off by as large a share or more. A small shift whose initial- and final-state parts nearly cancel can be off by a larger one. A member with unlike atoms of an element gives the sort that its note names. Unless the quantity names an element, that atom can be of another element from one member to the next, as the one that binds comes first. Outside metals each face has its own zero, its vacuum level, so a change of binding energy between faces includes that of their potentials, and spectra wouldn't show it as it stands. Members can differ in their site and coverage, and their own records have the known errors."], "members": [{"member": "bare α-Al₂O₃(0001)", "note": "2p3/2 of Al bonded to 3 O", "r²SCAN": 0.35, "HSE06": 0.43, "PBEsol": 0.44}, {"member": "chlorinated α-Al₂O₃(0001), with 5.1 terminal Cl and 5.1 bridging OH per nm²", "note": "2p3/2 of Al bonded to 3 O and Cl; its sort is unchecked against measurements", "r²SCAN": -0.14, "HSE06": -0.11, "PBEsol": -0.04}, {"member": "fluorinated α-Al₂O₃(0001), with 15.3 bridging F per nm²", "note": "2p3/2 of Al bonded to 3 F and 3 O; its sort is unchecked against measurements", "r²SCAN": 0.4, "HSE06": 0.39, "PBEsol": 0.39}, {"member": "fluorinated α-Al₂O₃(0001), with 5.1 terminal F and 5.1 bridging F per nm²", "note": "2p3/2 of Al bonded to 2 F and 2 O; its sort is unchecked against measurements", "r²SCAN": 0.1, "HSE06": 0.15, "PBEsol": 0.2}, {"member": "hydroxylated α-Al₂O₃(0001), with 15.3 bridging OH per nm²", "note": "2p3/2 of Al bonded to 6 O; the mean of 7 at -0.05 and 7 at 0.28 in r²SCAN", "r²SCAN": 0.12, "HSE06": 0.12, "PBEsol": 0.12}, {"member": "hydroxylated α-Al₂O₃(0001), with 5.1 terminal OH and 5.1 bridging OH per nm²", "note": "2p3/2 of Al bonded to 4 O", "r²SCAN": -0.37, "HSE06": -0.33, "PBEsol": -0.25}], "agreement": {"margin": 0.1, "all methods": {"on_each_member's_sign": {"agree": 4, "disagree": 0, "too_close_to_tell": 2}, "on_each_pair's_order": {"agree": 13, "disagree": 0, "too_close_to_tell": 2}}, "HSE06 against r²SCAN": {"on_each_member's_sign": {"agree": 5, "disagree": 0, "too_close_to_tell": 1}, "on_each_pair's_order": {"agree": 13, "disagree": 0, "too_close_to_tell": 2}, "mean_difference": 0.0317, "mean_absolute_difference_as_percent_of_the_mean_size": 14.2, "mean_absolute_difference_in_changes_between_members_as_percent_of_their_mean_size": 11.4}, "PBEsol against r²SCAN": {"on_each_member's_sign": {"agree": 4, "disagree": 0, "too_close_to_tell": 2}, "on_each_pair's_order": {"agree": 13, "disagree": 0, "too_close_to_tell": 2}, "mean_difference": 0.0667, "mean_absolute_difference_as_percent_of_the_mean_size": 28.4, "mean_absolute_difference_in_changes_between_members_as_percent_of_their_mean_size": 18.0}}}, {"quantity": "shift from the substrate's own line, of a top atom of the substrate's anion, in eV", "methods_and_checks": ["Plane-wave PAW DFT in VASP 6.6.1, as the difference of total energies with and without a core hole, corrected on a surface for the hole's periodic images. Each functional takes the same structure, which r²SCAN+rVV10 in our DFT code relaxed, mostly from a learned potential's proposal. Each element's binding energies are tied to one measured line, so the functionals' agreement on their size shows little, and it's their changes between members that test them. The runs have a frozen core, and on our test molecules r²SCAN's 2p shifts of Al, Si, P and S were on average 6 to 7% larger than all-electron PySCF's, by up to 0.6 eV, and some metals' were off by as large a share or more. A small shift whose initial- and final-state parts nearly cancel can be off by a larger one. A member with unlike atoms of an element gives the sort that its note names. Unless the quantity names an element, that atom can be of another element from one member to the next, as the one that binds comes first. Outside metals each face has its own zero, its vacuum level, so a change of binding energy between faces includes that of their potentials, and spectra wouldn't show it as it stands. Members can differ in their site and coverage, and their own records have the known errors."], "members": [{"member": "bare α-Al₂O₃(0001)", "note": "1s of O bonded to 3 Al", "r²SCAN": 0.14, "HSE06": 0.16, "PBEsol": 0.14}, {"member": "chlorinated α-Al₂O₃(0001), with 5.1 terminal Cl and 5.1 bridging OH per nm²", "note": "1s of O bonded to H and 3 Al; its sort is unchecked against measurements", "r²SCAN": 2.45, "HSE06": 2.47, "PBEsol": 2.31}, {"member": "fluorinated α-Al₂O₃(0001), with 5.1 terminal F and 5.1 bridging F per nm²", "note": "1s of O bonded to 3 Al; its sort is unchecked against measurements", "r²SCAN": -0.3, "HSE06": -0.3, "PBEsol": -0.28}, {"member": "hydroxylated α-Al₂O₃(0001), with 15.3 bridging OH per nm²", "note": "1s of O bonded to H and 2 Al", "r²SCAN": 1.65, "HSE06": 1.66, "PBEsol": 1.56}, {"member": "hydroxylated α-Al₂O₃(0001), with 5.1 terminal OH and 5.1 bridging OH per nm²", "note": "1s of O bonded to H and Al", "r²SCAN": 0.52, "HSE06": 0.53, "PBEsol": 0.49}], "agreement": {"margin": 0.1, "all methods": {"on_each_member's_sign": {"agree": 5, "disagree": 0}, "on_each_pair's_order": {"agree": 10, "disagree": 0}}, "HSE06 against r²SCAN": {"on_each_member's_sign": {"agree": 5, "disagree": 0}, "on_each_pair's_order": {"agree": 10, "disagree": 0}, "mean_difference": 0.012, "mean_absolute_difference_as_percent_of_the_mean_size": 1.2, "mean_absolute_difference_in_changes_between_members_as_percent_of_their_mean_size": 0.7}, "PBEsol against r²SCAN": {"on_each_member's_sign": {"agree": 5, "disagree": 0}, "on_each_pair's_order": {"agree": 10, "disagree": 0}, "mean_difference": -0.048, "mean_absolute_difference_as_percent_of_the_mean_size": 5.5, "mean_absolute_difference_in_changes_between_members_as_percent_of_their_mean_size": 5.8}}}, {"quantity": "F 1s binding energy from the clean face's vacuum level, in eV", "methods_and_checks": ["Plane-wave PAW DFT in VASP 6.6.1, as the difference of total energies with and without a core hole, corrected on a surface for the hole's periodic images. Each functional takes the same structure, which r²SCAN+rVV10 in our DFT code relaxed, mostly from a learned potential's proposal. Each element's binding energies are tied to one measured line, so the functionals' agreement on their size shows little, and it's their changes between members that test them. The runs have a frozen core, and on our test molecules r²SCAN's 2p shifts of Al, Si, P and S were on average 6 to 7% larger than all-electron PySCF's, by up to 0.6 eV, and some metals' were off by as large a share or more. A small shift whose initial- and final-state parts nearly cancel can be off by a larger one. A member with unlike atoms of an element gives the sort that its note names. Unless the quantity names an element, that atom can be of another element from one member to the next, as the one that binds comes first. Outside metals each face has its own zero, its vacuum level, so a change of binding energy between faces includes that of their potentials, and spectra wouldn't show it as it stands. Members can differ in their site and coverage, and their own records have the known errors."], "members": [{"member": "fluorinated α-Al₂O₃(0001), with 15.3 bridging F per nm²", "note": "1s of F bonded to 2 Al; its sort is unchecked against measurements", "r²SCAN": 693.02, "HSE06": 692.93, "PBEsol": 692.89}, {"member": "fluorinated α-Al₂O₃(0001), with 5.1 terminal F and 5.1 bridging F per nm²", "note": "1s of F bonded to Al; its sort is unchecked against measurements", "r²SCAN": 692.65, "HSE06": 692.62, "PBEsol": 692.58}], "agreement": {"margin": 0.1, "all methods": {"on_each_member's_sign": {"agree": 2, "disagree": 0}, "on_each_pair's_order": {"agree": 1, "disagree": 0}}, "HSE06 against r²SCAN": {"on_each_member's_sign": {"agree": 2, "disagree": 0}, "on_each_pair's_order": {"agree": 1, "disagree": 0}, "mean_difference": -0.06, "mean_absolute_difference_as_percent_of_the_mean_size": 0.0, "mean_absolute_difference_in_changes_between_members_as_percent_of_their_mean_size": 16.2}, "PBEsol against r²SCAN": {"on_each_member's_sign": {"agree": 2, "disagree": 0}, "on_each_pair's_order": {"agree": 1, "disagree": 0}, "mean_difference": -0.1, "mean_absolute_difference_as_percent_of_the_mean_size": 0.0, "mean_absolute_difference_in_changes_between_members_as_percent_of_their_mean_size": 16.2}}}]}